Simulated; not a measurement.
{"formula": "Ba2SnSbAs", "space_group": "P2_1/m", "property": "Mössbauer parameters", "of": {"nucleus": "121Sb"}, "method": {"name": "r²SCAN+rVV10", "program": "dft", "known_error": "In our tests its isomer shifts missed 16 measured ones by 0.5 mm/s on average, and its quadrupole couplings missed 83 measured ones of various elements, three of them Sb's, by 10% in the median."}, "notes": ["The parameters are for atoms at rest. Velocities are for the γ ray of 37.13 keV. The coupling is eQVzz, for the ground level's tabulated quadrupole moment Q of −543 mb (Stone, IAEA, INDC(NDS)-0833, 2021).", "The isomer shift is against InSb, from the density at the nucleus by a straight line that is fitted to the measured shifts of 16 sites. In our tests that line put InSb itself at +0.47 mm/s, and not at zero. How well it ranks similar crystals hasn't been tested.", "Spin–orbit coupling is left out, which can move the gradients at and beside Sn and Sb. In our tests it moved some heavy elements' by next to nothing, and Bi's in Bi₂Se₃ by over half."], "caution": "The crystal's structure or ground state is in some doubt; see the notes after the results.", "structure": {"cell": {"a": 7.517, "b": 4.628, "c": 11.567, "beta": 107.7}, "sites": [["Ba", "2e", 0.1732, 0.25, 0.3837], ["Ba", "2e", 0.7651, 0.25, 0.0085], ["Sn", "2e", 0.315, 0.25, 0.7782], ["Sb", "2e", 0.6734, 0.25, 0.3732], ["As", "2e", 0.9818, 0.25, 0.8183]], "relaxed_in": "r²SCAN+rVV10", "starting_structure": "a calculated one from the Alexandria database"}, "values": {"sites": {"Sb": {"isomer_shift_mm_per_s": -0.01, "quadrupole_coupling_mm_per_s": 13.4, "Vzz_1e21_V_per_m2": -30.6, "asymmetry": 0.55, "Vzz_axis": "at 90° to its shortest bond (to Sn)"}}}, "ground_state": {"method": "r²SCAN+rVV10", "program": "dft", "energy_above_hull_meV_per_atom": 58, "magnetic_order": "none"}, "notes_on_the_results": {"notes": ["By Löwdin's projections, Sb's valence shell holds 1.60 s and 3.70 p electrons, of which the p orbital along the axis of Vzz holds 1.50 electrons, and the two across it 1.10 each on average. These counts move charge from anions to cations, so they compare only between sites with like neighbours, and to about 0.03 electron. In our tests such counts followed large changes of a gradient, but not always those of about 10%. In a few test crystals an s electron was worth about −19 mm/s of shift, and a p electron +1.", "The remaining notes are on the crystal's structure and ground state.", "In r²SCAN+rVV10, a gap as narrow as this crystal's is often half the real one, or less."]}, "run_times": {"this_property": ["r²SCAN+rVV10 single point with electric field gradients (10 atoms, 270 k-points): 28 s on 16 vCPUs (AMD EPYC).", "r²SCAN+rVV10 single point (10 atoms, 270 k-points): 27 s on 16 vCPUs (AMD EPYC).", "Together these used 15 vCPU-minutes."]}}